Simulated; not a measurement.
{"fragment": "Al(C2H5)F2", "formula": "AlC2H5F2", "face": "RhAl(110)", "about": "Part of a network of reactions for the thermal atomic layer deposition of RhAl on itself. The slab was cut from the crystal at rev-vdW-DF2's lattice (a = 2.990 Å), and is 6.4 Å thick, with its lowest 50% of atoms held and Al and Rh outermost. In rev-vdW-DF2 it had the lowest surface energy of 8 endings of 5 low-index faces that aren't polar, each in its smallest cell, at chemical potentials midway between those of the film's equilibria with its two neighbouring solids. In rev-vdW-DF2's tests of this slab with Cl, CO and an adatom, a finer k-mesh than the energies' moved an energy of adsorption by up to 0.04 eV (2.3%), a wider cell (where the site was the same) by 0.009 eV (0.5%), and more held layers by 0.06 eV (3.7%), where the percentages are of those energies' mean size.", "method": "Plane-wave PAW DFT. rev-vdW-DF2 made the structures and vibrations, from starts that learned potentials proposed, and r²SCAN+rVV10, optB88-vdW and RPBE are single points on those structures. optB88-vdW is close kin to rev-vdW-DF2, so their agreement shows little, and RPBE has no dispersion, so it binds large fragments too weakly. A star marks what is adsorbed. Each fragment is alone in its cell on a clean face, where a film that grows is crowded and rough. Energies are electronic, with no zero-point energy unless they say so. The slab is Al32Rh32, with its lowest 32 atoms held, in a cell of 1.01 nm² by 25 Å, with a dipole correction. Its k-mesh is 2×2 shifted for structures and 3×3 for energies, which are extrapolated from a Gaussian smearing of 0.2 eV. Each energy had a search for lower electronic states. rev-vdW-DF2's also tested for a magnet, and the other methods have spin only where it found one. Free molecules and solids were relaxed in rev-vdW-DF2 too, in cells and meshes of their own, and each method has one cutoff for them and the slab. Atoms count as bonded within 1.22 times the sum of their covalent radii plus 0.1 Å, and hollows of different stacking aren't told apart. Wavenumbers are with the slab held still, so by the reduced mass the stretch of a bond to one of its atoms is too low, by up to about half where that atom is much the lighter.", "search": "The learned potential PET-MAD relaxed 112 starts, which were made by docking it at random sites. It then tried 96 changes to the lowest. Another learned potential relaxed 144 more starts. DFT relaxed 5 of the proposed structures.", "known_errors": ["Against 9 binding energies of H, O and small molecules on Ru, Rh and Ir, derived from measurements, the mean absolute error was 0.33 eV (29% of the mean size) in rev-vdW-DF2, 0.49 (43%) in r²SCAN+rVV10, 0.33 (29%) in optB88-vdW and 0.29 (25%) in RPBE. In rev-vdW-DF2, all of them were too strong. RPBE's error is mostly that of NH₃ and two alkanes, which it binds too weakly or not at all. In rev-vdW-DF2, 7 differences between them of over 0.2 eV (0.61 on average) were 25% off, and 100% had the right sign. So rev-vdW-DF2 missed our pass mark (0.2 eV and 25%, with differences under 50% off and 85% right in sign). Trends between faces are barely tested. No measured case had a halogen, a precursor or a large ligand, or was on Mo or a compound.", "In all 26 whole reactions that were checked against tabulated enthalpies (of metal halides, carbonyls and RuO₄), all four methods put the way from the gaseous precursor to the film too far uphill, by a mean 1.6 to 1.9 eV a molecule (47% to 57% of the mean size). Their spread doesn't show this error, and how it's shared among the steps is unknown.", "A random 75 early fragments were searched again, about three times as hard and from another seed. In rev-vdW-DF2 that found a state over 0.1 eV lower (3% of a mean formation energy) in 6 of them, by at most 0.8 eV. The larger ones among them had had about 50 to 65 starts on PET-MAD, where later ones have 112."], "adsorption_energy_eV": {"reaction": "Al(C2H5)F2(g) → Al(C2H5)F2*", "rev-vdW-DF2": -1.93, "r²SCAN+rVV10": -2.2, "optB88-vdW": -2.03, "RPBE": -1.08, "range": "1.12 eV, 62% of their mean size (0.27 eV without RPBE)", "signs": "agree"}, "formation_energy_eV": {"reaction": "Al(solid) + 2 CH4(g) + 2 HF(g) → Al(C2H5)F2* + 2.5 H2(g)", "rev-vdW-DF2": -3.18, "r²SCAN+rVV10": -3.32, "optB88-vdW": -3.58, "RPBE": -2.02, "range": "1.56 eV, 52% of their mean size (0.40 eV without RPBE)", "signs": "agree"}, "desorption": {"about": "Whole, by detailed balance with an ideal gas, assuming that every collision sticks with no barrier, on 15 sites a nm². It may react sooner. The adsorbate's atoms vibrate harmonically on a rigid slab, with imaginary modes and those under 50 cm⁻¹ raised to that, which understates the entropy of what is loosely bound.", "°C": [200, 300, 400], "rev-vdW-DF2_zero_point_change_on_adsorbing_eV": 0.01, "free_energy_of_adsorption_at_10_Pa_eV": {"rev-vdW-DF2": [-0.53, -0.25, 0.02], "r²SCAN+rVV10": [-0.81, -0.52, -0.25], "optB88-vdW": [-0.63, -0.35, -0.07], "RPBE": [0.31, 0.59, 0.87]}, "log10_rate_constant_per_s": {"rev-vdW-DF2": [-1.8, 1.7, 4.0], "r²SCAN+rVV10": [-4.7, -0.7, 2.0], "optB88-vdW": [-2.8, 0.8, 3.3], "RPBE": [7.2, 9.1, 10.3], "range": [11.9, 9.8, 8.3], "range_without_RPBE": [2.9, 2.4, 2.0]}}, "in_rev-vdW-DF2": {"bonded": "Al to 2 Al and 1 Rh; F to 1 Al (×2)", "bonds_to_the_slab_Å": {"Al1–Rh(s)": [2.47], "Al1–Al(s)": [2.87, 2.87], "F9–Al(s)": [1.91], "F10–Al(s)": [1.91]}, "own_bonds_Å": {"Al1–C2": 1.96, "C2–C5": 1.54, "Al1–F9": 1.84, "Al1–F10": 1.83}, "bader_charge_e": -0.34, "bader_charges_e": {"Al1": 2.26, "C2": -0.66, "C5": 0.03, "F9": -0.95, "F10": -0.95}, "work_function_eV": {"clean": 5.05, "with_it": 4.97}, "d_band_centre_of_the_bonded_atoms_when_clean_eV": -1.61, "largest_move_of_a_slab_atom_Å": 0.22, "wavenumbers_cm-1": "33 63 84 108 118 144 212 215 232 269 301 351 457 481 609 630 901 932 984 1165 1213 1363 1392 1440 1453 2912 2917 2952 2969 2980", "poses_and_their_eV_above_it_on_the_structures_mesh": [["Al to 2 Al and 1 Rh; F to 1 Al (×2)", 0.0], ["Al to 2 Al and 1 Rh; F to 1 Al (×2)", 0.05], ["Al to 2 Al and 1 Rh; F to 1 Al (×2)", 0.12]], "structure_Å": "Al1 0.00 0.00 2.18; C2 0.87 -0.53 3.85; H3 0.61 -1.59 4.06; H4 0.40 0.06 4.67; C5 2.39 -0.34 3.86; H6 2.88 -0.97 3.10; H7 2.68 0.70 3.65; H8 2.84 -0.62 4.83; F9 -0.27 1.82 2.09; F10 -1.79 -0.37 2.11; Al(s) -2.06 -0.41 0.21; Al(s) -0.31 2.06 0.20; Rh(s) 0.57 -0.41 -0.19"}, "run_times": ["a search for a fragment's poses with the learned potential PET-MAD (74 atoms): 919 s on 16 vCPUs (Intel Xeon).", "relaxations with a learned potential, and not DFT (74 atoms): 30 s on one shared H100.", "rev-vdW-DF2 relaxation of a slab, 6 runs (64 to 74 atoms): 21 to 145 s each on 16 vCPUs (AMD EPYC).", "rev-vdW-DF2 single point on a slab, with a search for lower electronic states, 3 runs (64 to 74 atoms): 12 to 159 s each on 16 vCPUs (AMD EPYC).", "r²SCAN+rVV10 single point on a slab, with a search for lower electronic states, 2 runs (64 to 74 atoms): 72 to 114 s each on 16 vCPUs (AMD EPYC).", "optB88-vdW single point on a slab, with a search for lower electronic states, 2 runs (64 to 74 atoms): 21 to 94 s each on 16 vCPUs (AMD EPYC, Intel Xeon).", "RPBE single point on a slab, with a search for lower electronic states, 2 runs (64 to 74 atoms): 18 to 33 s each on 16 vCPUs (AMD EPYC, Intel Xeon).", "rev-vdW-DF2 force constants of an adsorbate by finite differences in the DFT code, 2 runs (74 atoms): 258 to 279 s each on 16 vCPUs (AMD EPYC)."]}